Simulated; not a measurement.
{"material": "amorphous SiO₂/largely crystalline HfO₂ with an oxide layer of 50% In and 50% Sn", "family": "dipole layers between amorphous silica and largely crystalline hafnia", "design": {"dopant": "Sn", "codopant": "In", "share": 50}, "added_cations_1e14_per_cm2": {"In": 3.63, "Sn": 3.63}, "method": "Learned potentials made this structure. NEP89 quenched the two films, and PET-MAD relaxed them, and then, with every mass set to 25 u, melted the middle of the stack at 5000 K, held it at 3200 K for 4.5 ps, cooled it to 1400 K in 9 ps and then to 100 K, and relaxed it. r²SCAN at 500 eV (PAW, Γ point, dipole correction) then relaxed it for up to 12 steps, towards 0.12 eV/Å. Atoms tagged 0 stayed where the potentials put them, and those tagged 2 moved as one body. The undoped stacks' and crystalline oxides' values were calculated beforehand in the DFT code, with the same PAW files. A threshold shift is the vacuum step of a blank, which is the same stack with a layer of HfO₂, less this stack's.", "check_against_measurements": "This method missed its check: for six elements, differences between mean shifts were 0.32 V off, where 0.25 was allowed and predicting no change gives 0.44. That supports a large change's direction, and not its size. The other quantities are unchecked. No measured shift was compared for In. No measured shift was compared for Sn.", "limits": "There is no silicon channel, gate metal or fixed charge, and the layer was put at the interface by hand. The potentials have no explicit long-range electrostatics. PET-MAD's energies favour large dipoles more than r²SCAN's do, so it probably exaggerates differences between layers. The slab's free faces can set its gap. The melt's height is fixed by an assumed volume for each oxide, which the added thickness mostly repeats.", "note": "This is one small glass. Its step scatters from glass to glass by 0.6 to 1.2 V, depending on the layer, so only the mean of many is a prediction. A state's shares are as the DFT code divides it among the atoms, and another division would give other shares.", "zero_of_the_shifts": "The blank only adds HfO₂ to HfO₂, which should shift nothing, yet its vacuum step lies 0.26 ± 0.05 V from that of the stack with no layer, for an unknown cause. So the zero of these shifts is unsure by about that much, and those from the blank were mostly more negative than the measured ones. This layer's mean shift is negative from the blank and positive from the stack with no layer, so the calculation doesn't show which way it moves a threshold.", "threshold_shift_of_all_cells_V": {"mean": -0.106, "standard_error": 0.069, "cells": 125, "mean_from_the_stack_with_no_layer": 0.149}, "r2SCAN": {"vacuum_step_hafnia_less_silica_eV": -2.714, "slab_gap_eV": 2.371, "highest_filled_state_shares": {"O": 0.96, "Si": 0.02, "Hf": 0.0, "In": 0.02, "Sn": 0.0}, "lowest_empty_state_shares": {"O": 0.56, "Si": 0.01, "Hf": 0.12, "In": 0.16, "Sn": 0.15}, "threshold_shift_V": 1.624, "largest_force_left_eV_per_angstrom": 0.118, "dopants": {"In": {"effective_coordination_number": 4.19, "oxygen_bond_angstrom": 2.076, "share_of_its_oxygens_on_Si": 0.38, "share_of_its_oxygens_on_Hf": 0.69}, "Sn": {"effective_coordination_number": 5.36, "oxygen_bond_angstrom": 2.057, "share_of_its_oxygens_on_Si": 0.39, "share_of_its_oxygens_on_Hf": 0.83}}, "Si_O_Si_bridges": 38, "oxygens_on_one_Si": 20, "O_O_bonds": 0}, "structure_from_the_learned_potentials": {"cell_angstrom": [10.5, 10.5, 29.0], "elements": "O O O Si O O Si Si O O O O O O Si O O Si Si O O O Si O O Si Si Si Si O O O Si Si O O O O O O O O O Si O Si O O O O O O Si Si Si O Si O Si O Si O O Si O Si Si O O O O O O O Hf Hf O O O Hf O O O Hf O Hf Hf O O O O Hf O Hf O O Hf O Hf O Hf O O Hf O Hf O O O O O O Hf O O O O Hf Hf Hf O O O O O Hf O Hf O O O Hf Hf Hf O O Hf O Hf O O O O O In Sn O Sn In Sn O O In O O O In O O O Sn O O O O O", "tags": "0101010001001100011110011111000000101000011100110011001110000000111100112121111221111222211111112111122221221222211122112221111212112112212211211111111111111111111111", "positions_angstrom": [[1.491, 1.993, 8.673], [8.151, 3.188, 16.539], [9.067, 2.102, 5.167], [4.603, 9.329, 11.825], [9.126, 8.83, 7.325], [5.534, 2.804, 11.982], [10.117, 4.784, 8.049], [3.852, 3.66, 6.336], [1.049, 8.034, 7.392], [4.188, 8.666, 10.392], [8.272, 7.332, 5.325], [5.706, 0.946, 7.894], [7.196, 1.964, 9.795], [0.226, 10.2, 8.782], [5.2, 6.271, 6.951], [8.322, 10.027, 5.13], [3.523, 3.583, 7.896], [0.4, 1.13, 9.515], [8.973, 4.148, 15.582], [1.355, 6.031, 11.784], [8.645, 9.105, 11.293], [2.605, 4.09, 5.424], [10.39, 8.672, 8.328], [0.94, 0.882, 11.021], [6.209, 9.55, 11.785], [8.373, 3.156, 9.82], [5.702, 1.174, 15.665], [9.809, 7.96, 11.285], [1.323, 4.971, 5.799], [8.034, 4.657, 5.521], [4.728, 7.453, 5.945], [4.507, 6.543, 8.398], [7.152, 0.854, 8.645], [3.943, 8.838, 6.241], [2.439, 6.994, 9.643], [4.949, 4.838, 6.246], [9.926, 4.548, 9.616], [9.481, 3.463, 7.345], [6.614, 1.457, 5.448], [8.233, 0.871, 7.426], [0.058, 4.29, 5.059], [7.192, 9.906, 9.304], [3.078, 4.594, 14.407], [3.709, 7.82, 9.068], [1.112, 4.947, 7.427], [1.286, 8.006, 5.779], [9.573, 2.028, 9.636], [3.714, 2.212, 10.12], [4.82, 10.1, 5.814], [6.773, 6.34, 7.212], [7.461, 4.351, 9.154], [10.206, 7.8, 9.694], [9.26, 3.594, 5.728], [5.319, 1.043, 6.304], [2.687, 3.016, 9.146], [3.954, 5.555, 11.335], [4.139, 1.92, 11.636], [9.29, 6.03, 7.41], [9.034, 8.709, 5.7], [0.013, 8.662, 5.051], [8.076, 6.075, 6.328], [2.578, 8.879, 5.391], [1.52, 6.485, 5.302], [8.101, 0.973, 5.804], [4.245, 8.53, 13.204], [2.466, 5.737, 10.68], [7.179, 8.989, 10.61], [6.34, 5.535, 12.53], [3.565, 8.89, 7.82], [4.25, 2.17, 5.908], [4.044, 0.356, 11.953], [8.275, 4.001, 14.073], [6.928, 5.256, 23.243], [6.05, 10.38, 19.905], [4.216, 5.493, 23.342], [6.986, 5.824, 14.394], [10.091, 3.516, 19.078], [1.162, 0.888, 14.056], [8.783, 1.009, 12.902], [4.332, 1.59, 23.382], [8.24, 0.141, 23.384], [5.565, 4.534, 14.754], [7.855, 5.021, 18.596], [4.71, 8.67, 19.616], [0.754, 10.309, 19.983], [6.997, 7.183, 22.556], [1.434, 3.449, 21.773], [5.294, 7.206, 23.775], [0.014, 3.373, 23.362], [6.206, 1.781, 14.283], [5.454, 5.052, 17.483], [9.61, 5.539, 19.493], [6.935, 0.483, 16.422], [1.652, 2.806, 14.168], [8.441, 1.167, 21.045], [8.434, 5.706, 15.842], [9.59, 8.963, 23.178], [0.458, 7.027, 20.181], [4.214, 5.148, 19.485], [0.799, 1.639, 17.985], [7.153, 10.397, 18.248], [8.056, 7.941, 23.949], [8.343, 6.066, 21.411], [9.206, 4.993, 22.936], [5.723, 1.84, 21.949], [9.715, 1.531, 19.414], [2.746, 1.999, 22.3], [4.926, 5.28, 21.528], [7.746, 1.849, 18.769], [2.362, 4.905, 22.779], [3.011, 10.382, 23.542], [8.515, 8.896, 21.467], [6.418, 3.761, 21.794], [9.082, 6.544, 11.767], [3.275, 7.002, 19.494], [2.611, 4.105, 20.215], [10.289, 6.653, 23.422], [4.205, 8.82, 23.012], [4.54, 8.559, 15.169], [7.509, 2.433, 12.933], [4.663, 3.54, 23.857], [5.524, 10.4, 23.502], [8.051, 3.18, 22.841], [3.658, 9.72, 18.343], [0.444, 5.588, 17.904], [6.879, 6.732, 17.848], [3.388, 9.404, 21.187], [9.417, 1.685, 22.719], [5.854, 3.724, 19.834], [0.238, 0.235, 23.329], [5.753, 6.751, 19.468], [6.814, 3.398, 17.985], [6.86, 10.5, 21.876], [9.991, 8.677, 19.606], [3.17, 7.651, 16.133], [2.909, 7.233, 23.238], [1.719, 0.103, 21.809], [6.166, 7.318, 15.458], [1.326, 6.71, 22.03], [5.831, 8.654, 21.609], [0.359, 1.825, 21.2], [0.029, 4.923, 21.349], [0.868, 8.679, 22.145], [9.076, 10.199, 18.576], [7.268, 5.706, 10.632], [4.475, 4.493, 12.89], [6.769, 7.539, 10.124], [4.065, 4.119, 16.141], [10.286, 4.773, 11.678], [1.1, 3.659, 17.53], [3.191, 2.735, 12.708], [2.45, 2.801, 16.188], [1.838, 10.398, 18.029], [2.924, 4.852, 17.677], [0.304, 3.379, 12.989], [2.12, 4.284, 9.985], [2.033, 6.989, 17.734], [0.759, 8.626, 17.943], [8.661, 7.38, 18.744], [0.341, 8.712, 12.312], [0.048, 0.168, 12.606], [0.068, 3.803, 15.696], [8.362, 3.628, 11.434], [6.165, 8.647, 17.896], [4.567, 0.026, 15.49], [5.268, 2.462, 16.693]]}, "structure_after_r2SCAN": {"cell_angstrom": [10.5, 10.5, 29.0], "elements": "O O O Si O O Si Si O O O O O O Si O O Si Si O O O Si O O Si Si Si Si O O O Si Si O O O O O O O O O Si O Si O O O O O O Si Si Si O Si O Si O Si O O Si O Si Si O O O O O O O Hf Hf O O O Hf O O O Hf O Hf Hf O O O O Hf O Hf O O Hf O Hf O Hf O O Hf O Hf O O O O O O Hf O O O O Hf Hf Hf O O O O O Hf O Hf O O O Hf Hf Hf O O Hf O Hf O O O O O In Sn O Sn In Sn O O In O O O In O O O Sn O O O O O", "tags": "0101010001001100011110011111000000101000011100110011001110000000111100112121111221111222211111112111122221221222211122112221111212112112212211211111111111111111111111", "positions_angstrom": [[1.491, 1.993, 8.673], [8.326, 2.834, 16.286], [9.067, 2.102, 5.167], [4.633, 9.259, 11.796], [9.126, 8.83, 7.325], [5.538, 2.706, 11.902], [10.117, 4.784, 8.049], [3.852, 3.66, 6.336], [1.049, 8.034, 7.392], [4.191, 8.62, 10.374], [8.272, 7.332, 5.325], [5.706, 0.946, 7.894], [7.225, 1.919, 9.84], [0.239, 10.185, 8.782], [5.2, 6.271, 6.951], [8.322, 10.027, 5.13], [3.523, 3.583, 7.896], [0.426, 1.109, 9.509], [9.127, 3.913, 15.448], [1.282, 6.052, 11.715], [8.659, 9.032, 11.3], [2.605, 4.09, 5.424], [10.39, 8.672, 8.328], [0.997, 0.831, 10.998], [6.232, 9.522, 11.748], [8.403, 3.122, 9.785], [5.828, 0.908, 15.528], [9.82, 7.879, 11.28], [1.323, 4.971, 5.799], [8.034, 4.657, 5.521], [4.728, 7.453, 5.945], [4.507, 6.543, 8.398], [7.152, 0.854, 8.645], [3.943, 8.838, 6.241], [2.422, 6.971, 9.61], [4.949, 4.838, 6.246], [9.907, 4.537, 9.611], [9.481, 3.463, 7.345], [6.614, 1.457, 5.448], [8.233, 0.871, 7.426], [0.058, 4.29, 5.059], [7.237, 9.902, 9.294], [3.236, 4.484, 14.341], [3.693, 7.805, 9.049], [1.112, 4.947, 7.427], [1.286, 8.006, 5.779], [9.601, 2.002, 9.638], [3.723, 2.134, 10.053], [4.82, 10.1, 5.814], [6.773, 6.34, 7.212], [7.469, 4.263, 9.057], [10.188, 7.767, 9.679], [9.26, 3.594, 5.728], [5.319, 1.043, 6.304], [2.694, 2.997, 9.134], [3.91, 5.566, 11.342], [4.14, 1.826, 11.562], [9.29, 6.03, 7.41], [9.034, 8.709, 5.7], [0.013, 8.662, 5.051], [8.076, 6.075, 6.328], [2.578, 8.879, 5.391], [1.52, 6.485, 5.302], [8.101, 0.973, 5.804], [4.329, 8.389, 13.141], [2.437, 5.729, 10.66], [7.211, 8.965, 10.578], [6.361, 5.431, 12.362], [3.565, 8.89, 7.82], [4.25, 2.17, 5.908], [4.044, 0.273, 11.93], [8.434, 3.852, 13.93], [7.26, 4.849, 23.04], [6.375, 9.991, 19.704], [4.547, 5.086, 23.14], [7.204, 5.646, 14.15], [10.366, 3.126, 18.888], [1.186, 0.776, 14.012], [8.834, 0.926, 12.799], [4.664, 1.184, 23.18], [8.571, -0.265, 23.182], [5.765, 4.346, 14.552], [8.128, 4.614, 18.43], [5.059, 8.264, 19.425], [1.069, 9.908, 19.781], [7.329, 6.777, 22.354], [1.765, 3.042, 21.571], [5.626, 6.799, 23.573], [0.345, 2.967, 23.16], [6.271, 1.542, 14.136], [5.74, 4.709, 17.313], [9.875, 5.148, 19.33], [7.084, 0.213, 16.254], [1.717, 2.679, 14.066], [8.763, 0.76, 20.844], [8.523, 5.436, 15.804], [9.922, 8.557, 22.976], [0.742, 6.644, 20.001], [4.541, 4.783, 19.298], [1.15, 1.281, 17.827], [7.446, 10.046, 18.03], [8.388, 7.535, 23.747], [8.674, 5.659, 21.209], [9.538, 4.586, 22.734], [6.055, 1.433, 21.747], [10.028, 1.129, 19.212], [3.078, 1.593, 22.098], [5.258, 4.874, 21.326], [8.071, 1.484, 18.564], [2.693, 4.499, 22.577], [3.342, 9.976, 23.34], [8.847, 8.49, 21.265], [6.749, 3.355, 21.592], [9.048, 6.486, 11.795], [3.56, 6.614, 19.432], [2.92, 3.701, 20.016], [10.621, 6.246, 23.22], [4.537, 8.413, 22.81], [4.745, 8.296, 15.077], [7.529, 2.299, 12.791], [4.995, 3.134, 23.655], [5.855, 9.994, 23.3], [8.382, 2.774, 22.638], [3.963, 9.268, 18.15], [0.729, 5.226, 17.764], [7.224, 6.347, 17.607], [3.732, 9.026, 20.993], [9.749, 1.278, 22.517], [6.137, 3.305, 19.649], [0.57, -0.171, 23.127], [6.058, 6.376, 19.251], [7.069, 3.008, 17.797], [7.191, 10.094, 21.674], [10.299, 8.286, 19.373], [3.467, 7.272, 16.032], [3.241, 6.827, 23.036], [2.051, -0.303, 21.606], [6.398, 7.087, 15.25], [1.657, 6.304, 21.828], [6.162, 8.248, 21.407], [0.68, 1.425, 20.997], [0.352, 4.514, 21.153], [1.199, 8.273, 21.943], [9.374, 9.814, 18.345], [7.265, 5.677, 10.461], [4.544, 4.402, 12.767], [6.777, 7.53, 10.073], [4.314, 3.886, 15.963], [10.277, 4.709, 11.668], [1.367, 3.325, 17.387], [3.206, 2.662, 12.611], [2.673, 2.574, 16.005], [2.166, 10.017, 17.814], [3.223, 4.532, 17.556], [0.398, 3.278, 12.878], [2.126, 4.248, 10.003], [2.33, 6.615, 17.632], [1.06, 8.253, 17.732], [8.977, 6.975, 18.54], [0.353, 8.627, 12.31], [0.094, 0.079, 12.548], [0.231, 3.579, 15.58], [8.369, 3.6, 11.387], [6.517, 8.27, 17.7], [4.684, -0.234, 15.418], [5.432, 2.192, 16.554]]}, "run_times": ["melt and quench of 2 cells with the learned potential PET-MAD, 64 runs (166 atoms): 2,500 to 6,075 s each on 4 vCPUs (AMD EPYC, Intel Xeon).", "r²SCAN relaxation, 127 runs (166 atoms): 131 to 1,155 s each on 16 vCPUs (AMD EPYC, Intel Xeon).", "HSE06 single point, 4 runs (166 atoms): 437 to 1,219 s each on 16 vCPUs (AMD EPYC, Intel Xeon)."]}